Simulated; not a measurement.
{"formula": "Cs2CeS2Br2", "space_group": "I4/mmm", "property": "spin–orbit splittings at the band edges", "method": {"name": "r²SCAN with spin–orbit coupling", "program": "dft", "known_error": "In our tests on 11 semiconductors with no atom heavier than tellurium, r²SCAN's split-off energies were typically 5% under the measured ones (in Carrier and Wei, arXiv:cond-mat/0403409), while its gaps are usually too narrow, and its spin splittings have had only one test against measurement (Sakano et al., arXiv:1205.3005)."}, "notes": ["The bands, and so the gap, were made self-consistent with spin–orbit coupling, with no atom moved.", "The crystal has an inversion, which with time reversal keeps every level twofold, so no band's spins are split.", "Coordinates of k are in the reciprocal axes of the conventional cell.", "The remaining notes are on the crystal's structure and ground state.", "r²SCAN leaves the 4f electron of trivalent Ce at the Fermi level, which can make an insulator a metal. A partly filled 4f shell has several states in r²SCAN, and a calculation can end in one that is up to 0.1 eV per atom above the lowest."], "caution": "The crystal's structure or ground state is in some doubt; see the notes after the results.", "values": {"r²SCAN_gap_without_the_coupling_eV": 0.62, "r²SCAN_gap_with_the_coupling_eV": 0.48, "valence_top_at": "zone-boundary point k = (0.5, 0.5, 0)", "conduction_bottom_at": "zone-boundary point k = (0.5, 0.5, 0)", "valence_spin_splitting_meV": 0, "valence_spin_splitting_coefficient_α_eV_Å": 0, "conduction_spin_splitting_meV": 0, "conduction_spin_splitting_coefficient_α_eV_Å": 0}, "structure": {"cell": {"a": 5.318, "c": 18.07}, "sites": [["Cs", "4e", 0, 0, 0.3627], ["Ce", "2a", 0, 0, 0], ["S", "4c", 0, 0.5, 0], ["Br", "4e", 0, 0, 0.1619]], "relaxed_in": "r²SCAN+rVV10", "starting_structure": "a calculated one from the Alexandria database"}, "ground_state": {"method": "r²SCAN+rVV10", "program": "dft", "energy_above_hull_meV_per_atom": 90, "magnetic_order": "none"}, "notes_on_the_results": {"notes": ["Without the coupling, neither edge is a threefold level that lies clear of the other bands, so no split-off energy is given.", "The remaining notes are on the crystal's structure and ground state.", "At its size, the gap in r²SCAN+rVV10 is typically 20 to 40% too narrow, by our tests, and can be under half the real one.", "Its Ce comes out tetravalent, with no moment, which is doubtful in a compound without N, O, F or Cl: in our tests Ce was trivalent in all 30 such compounds that had a gap and a measured structure, though most of their formulas ask for that. So the real crystal, if it exists, may have moments on Ce, and then a narrower gap or none, whatever the method's usual error."]}, "run_times": {"this_property": ["r²SCAN single point, 2 runs (7 atoms): 8 s (36 k-points) and 10 s (147 k-points) on 4 vCPUs (Intel Xeon).", "r²SCAN single point with band energies, 2 runs (7 atoms, 100 k-points): 9 s (bands at 7 k-points) and 15 s (bands at 55 k-points) on 4 vCPUs (Intel Xeon).", "r²SCAN+SOC single point with band energies (7 atoms, 75 k-points, with a search for the band edges over many further k-points): 4 s on 16 vCPUs (AMD EPYC).", "Together these used 3.9 vCPU-minutes."]}}